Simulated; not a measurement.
{"formula": "InV(PO4)2", "space_group": "C2/m", "property": "Bader charges", "method": {"name": "r²SCAN+U (U = 1 eV on V), with Bader's analysis of the density", "program": "our DFT code", "known_error": "In our tests on over 100 crystals, our DFT code's and VASP's mean charges of an element differed by 0.01 e in the median, and by about 0.3 e at most, in perchlorates, where our DFT code's match a calculation with all the electrons."}, "notes": ["A Bader charge is not an oxidation state: in a salt it's usually smaller, and in an alloy it also counts how the atoms share the space.", "Our own script averages the atoms' charges, and gives any maximum of the density on a bond between two like atoms of a non-metal or metalloid to those atoms.", "The remaining notes are on the crystal's structure and ground state.", "In our tests on oxides, the gap in r²SCAN with a U missed measured ones by 0.5 eV on average, and was about as often too wide as too narrow.", "r²SCAN+U can choose the wrong magnetic order, or give one to a crystal that really has none."], "structure": {"cell": {"a": 7.902, "b": 5.276, "c": 6.592, "beta": 89.67}, "sites": [["In", "2a", 0, 0, 0], ["V", "2c", 0, 0, 0.5], ["P", "4i", 0.3521, 0, 0.2575], ["O", "4i", 0.2394, 0, 0.4448], ["O", "4i", 0.2598, 0, 0.0565], ["O", "8j", 0.0338, 0.2578, 0.736]], "relaxed_in": "r²SCAN+U (U = 1 eV on V)", "starting_structure": "a guess, made by putting other elements into another crystal's structure, and relaxing or resizing it with learned potentials"}, "values": {"mean_charges_e": {"In": 2.11, "V": 2.05, "P": 3.89, "O": -1.49}, "mean_basin_volumes_Å3": {"In": 11.5, "V": 8.1, "P": 2.8, "O": 14.0}}, "ground_state": {"method": "r²SCAN+U", "program": "our DFT code", "energy_above_hull_meV_per_atom": 0, "magnetic_order": "antiferromagnetic"}, "run_times": {"this_property": ["Our DFT code, r²SCAN+U single point with Bader charges (24 atoms, 144 k-points, spin-polarised): 50 s on 16 vCPUs (AMD EPYC)."]}}